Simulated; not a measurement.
{"formula": "Cu2MgSiSe4", "space_group": "I-42m", "property": "Seebeck coefficient against doping and temperature", "of": {"carriers": "holes"}, "method": {"name": "Boltzmann equation at a constant relaxation time, on r²SCAN's bands with spin–orbit coupling", "program": "The DFT code and BoltzTraP2 26.3.1", "known_error": "In our only tests with gaps over 1 eV in r²SCAN, on three oxides and TiCoSb, whose gaps reach 2.2 eV, it fell short of all 14 measured coefficients, typically by a third."}, "notes": ["BoltzTraP2 interpolated the bands from 132 k-points that symmetry leaves distinct, and misses further points near the edges by about 5 meV.", "Each mass is that of one parabolic band with as many holes and the same conductivity or Seebeck coefficient.", "The values without an axis are for grains of all orientations side by side.", "While one sign of carrier conducts, the coefficient depends on how the relaxation time changes with energy, and not on its length. The second set of values has scattering in proportion to the density of states, which in doped crystals missed measurements by more, nearly always falling short, and sometimes had the wrong sign.", "Doping only moves the Fermi level in the static crystal's bands, which is crude at 10²¹ per cm³. Phonon drag and polarons are left out, and whether the crystal can be so doped or so heated isn't calculated.", "The remaining notes are on the crystal's structure and ground state.", "r²SCAN puts Cu's and Ag's filled d levels too high, so such a compound's gap is typically 0.6 to 1.1 eV too narrow, and can close."], "caution": "Some of these results are doubtful; see the notes after them.", "structure": {"cell": {"a": 5.681, "c": 10.869}, "sites": [["Cu", "4d", 0, 0.5, 0.25], ["Mg", "2a", 0, 0, 0], ["Si", "2b", 0, 0, 0.5], ["Se", "8i", 0.228, 0.228, 0.3718]], "relaxed_in": "r²SCAN", "starting_structure": "a calculated one from the Open Quantum Materials Database"}, "values": {"net_doping_per_cm3": [1e+18, 1e+19, 1e+20, 1e+21], "seebeck_coefficient_microvolt_per_K": {"300 K": [547, 353, 183, 79], "600 K": [688, 491, 301, 151], "900 K": [760, 570, 375, 199]}, "seebeck_coefficient_with_scattering_by_density_of_states_microvolt_per_K": {"300 K": [425, 238, 99, 15], "600 K": [566, 370, 187, 52], "900 K": [408, 448, 258, 97]}, "seebeck_coefficient_by_axis_microvolt_per_K": {"a": {"300 K": [549, 356, 186, 82], "600 K": [693, 495, 306, 156], "900 K": [767, 576, 381, 204]}, "c": {"300 K": [541, 347, 178, 73], "600 K": [677, 480, 290, 136], "900 K": [743, 554, 359, 183]}}, "conductivity_over_relaxation_time_1e18_per_ohm_m_s": {"300 K": [0.029, 0.28, 2.7, 24], "600 K": [0.025, 0.25, 2.4, 21], "900 K": [0.021, 0.21, 2.0, 18]}, "conductivity_over_relaxation_time_by_axis_1e18_per_ohm_m_s": {"a": {"300 K": [0.03, 0.3, 2.9, 25], "600 K": [0.026, 0.26, 2.6, 23], "900 K": [0.023, 0.23, 2.2, 21]}, "c": {"300 K": [0.026, 0.26, 2.4, 20], "600 K": [0.021, 0.21, 2.1, 17], "900 K": [0.017, 0.17, 1.6, 14]}}, "undoped_seebeck_coefficient_microvolt_per_K": {"900 K": -478}, "undoped_seebeck_coefficient_with_scattering_by_density_of_states_microvolt_per_K": {"900 K": -657}, "undoped_seebeck_coefficient_by_axis_microvolt_per_K": {"a": {"900 K": -458}, "c": {"900 K": -519}}, "undoped_conductivity_over_relaxation_time_1e18_per_ohm_m_s": {"900 K": 0.0039}, "undoped_conductivity_over_relaxation_time_by_axis_1e18_per_ohm_m_s": {"a": {"900 K": 0.004}, "c": {"900 K": 0.0038}}, "undoped_carriers_of_each_sign_per_cm3": {"900 K": 2.7e+16}, "fermi_level_below_the_valence_band_top_eV": {"300 K": [-0.08, -0.02, 0.05, 0.19], "600 K": [-0.25, -0.13, -0.01, 0.16], "900 K": [-0.46, -0.28, -0.1, 0.11]}, "conductivity_mass_in_electron_masses": {"300 K": [0.99, 1.0, 1.0, 1.2], "600 K": [1.1, 1.1, 1.2, 1.3], "900 K": [1.4, 1.4, 1.4, 1.5]}, "seebeck_mass_in_electron_masses": {"300 K": [1.5, 1.6, 1.8, 2.8], "600 K": [2.3, 2.3, 2.4, 3.1], "900 K": [2.8, 2.8, 2.9, 3.2]}, "highest_power_factor_over_relaxation_time_1e10_W_per_m_K2_s": {"300 K": 15, "600 K": 48, "900 K": 72}, "doping_at_that_power_factor_per_cm3": {"300 K": 1e+21, "600 K": 1e+21, "900 K": 1e+21}, "seebeck_coefficient_at_that_power_factor_microvolt_per_K": {"300 K": 79, "600 K": 151, "900 K": 199}, "with_a_coefficient_of_at_least_100_microvolt_per_K": {"highest_power_factor_over_relaxation_time_1e10_W_per_m_K2_s": {"300 K": 13}, "doping_at_that_power_factor_per_cm3": {"300 K": 5e+20}, "seebeck_coefficient_at_that_power_factor_microvolt_per_K": {"300 K": 101}}, "gap_of_these_bands_eV": 1.21}, "ground_state": {"method": "r²SCAN", "program": "dft", "energy_above_hull_meV_per_atom": 15, "magnetic_order": "none"}, "notes_on_the_results": {"notes": ["The bands have a gap of 1.21 eV, against a gap of 1.24 eV without spin–orbit coupling.", "Within 0.3 eV of their top, the valence bands have maxima at Γ (one valley), at Γ (one valley, 0.04 eV lower), at the zone-boundary point k = (0.5, 0.5, 0) (2 valleys, 0.24 eV lower) and at Γ (one valley, 0.26 eV lower). Here k is in the reciprocal axes of the conventional cell. Valleys with a barrier of under 15 meV between them count as one.", "At 900 K and light doping, the undoped crystal's own electrons and holes shrink the second set's values, which then hang on the gap.", "The undoped values hang on the gap, and the coefficient above all on the assumption that electrons and holes have the same relaxation time. At 900 K they hold only for a perfect crystal, since a real one's defects can outnumber so few carriers. At 300 and 600 K the gap is too wide for the sums to give them.", "The highest power factor is sought among the dopings of 10¹⁷ to 10²¹ per cm³ that give the coefficient the carriers' own sign, and leave the Fermi level within 0.5 eV of the gap. At 300, 600 and 900 K it is still rising at one of those limits. At 300 K its coefficient is under 100 μV/K in size, so the carriers' own conduction of heat would leave a poor thermoelectric."]}, "run_times": {"this_property": ["r²SCAN+SOC single point with band energies, 3 runs (8 atoms, 75 k-points): from 12 s (bands at 30 k-points) to 24 s (bands at 97 k-points) on 16 vCPUs (AMD EPYC), summing to 49 s.", "r²SCAN+SOC single point with band energies (8 atoms, 75 k-points, bands at 3 k-points): 15 s on 4 vCPUs (AMD EPYC).", "BoltzTraP2, band interpolation and Boltzmann transport (8 atoms, 14 bands, 132 irreducible k-points): 12 s on 4 vCPUs (AMD EPYC).", "BoltzTraP2, band interpolation and search for valleys (8 atoms, 14 bands, 132 irreducible k-points): 10 s on 4 vCPUs (AMD EPYC).", "Together these used 16 vCPU-minutes."]}}